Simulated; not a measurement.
{"formula": "AlSb", "space_group": "F-43m", "property": "sound speeds, the Debye temperature, and rough estimates of the thermal conductivity", "method": {"name": "Christoffel's equation for sound, starting from the crystal as relaxed in BEEF-vdW", "program": "VASP 6.6.1", "run_in": "BEEF-vdW", "by_quantity": ["Debye temperature, longitudinal speed of sound, transverse speed of sound: BEEF-vdW, from the elastic constants"], "in_general": "The elastic constants, from strained cells in the ground state's own method, give the speeds and the Debye temperature. Cahill's model gives the conductivity of a glass, and Slack's formula a rough one for the crystal, with no scattering calculated and the anharmonicity guessed from Poisson's ratio. In our test on 51 measured crystals, with r²SCAN's elastic constants, Slack's was typically off by a factor of 2.6, either way. The ground state's own program gives the stresses. Our own scripts fit the elastic constants to them, and apply the published formulas."}, "structure": {"cell": {"a": 6.256}, "sites": [["Al", "4a", 0, 0, 0], ["Sb", "4c", 0.25, 0.25, 0.25]], "relaxed_in": "BEEF-vdW", "starting_structure": "a measured one from the Crystallography Open Database"}, "values": {"longitudinal_sound_speed_of_a_polycrystal_in_km/s": 4.63, "shear_sound_speed_of_a_polycrystal_in_km/s": 2.68, "Debye_mean_of_the_sound_speeds_in_km/s": 2.96, "highest_sound_speed_in_any_direction_in_km/s": 4.89, "lowest_sound_speed_in_any_direction_in_km/s": 2.26, "acoustic_impedance_of_a_polycrystal_in_MRayl": 18.7, "Debye_temperature_from_the_elastic_constants_in_K": 282, "least_lattice_thermal_conductivity_at_300_K_by_Cahill's_model_in_W/(m_K)": 0.54, "lattice_thermal_conductivity_at_300_K_by_Slack's_formula_in_W/(m_K)": 15.9}, "notes_on_the_results": {"notes": ["Sound, from the elastic constants by VASP's BEEF-vdW: in a polycrystal 4.63 km/s lengthwise and 2.68 in shear, from a bulk modulus of 47.8 GPa, a shear modulus of 29.1 GPa and a density of 4.03 g/cm³. Its acoustic impedance is 18.7 MRayl.", "The three waves' speeds in km/s are 4.32, 3.01 and 3.01 along a. Over all directions they range from 2.26 to 4.89.", "Debye temperature: 282 K, from a mean speed of 2.96 km/s, which is over the single crystal's directions and weights the slowest waves most.", "Cahill's model gives 0.54 W/(m K) at 300 K for the conductivity that its lattice would have as a glass, which is roughly the least that it could have.", "Slack's formula gives 16 W/(m K) at 300 K, for 2 atoms in the primitive cell and a Grüneisen parameter of 1.49, which is only guessed from Poisson's ratio, 0.25. No scattering of phonons was calculated."]}, "run_times": {"this_calculation": ["The learned potential PET-OMat, finite-difference Hessian to precondition DFT's relaxation, 2 runs (2 atoms): 10 s each on 4 vCPUs (AMD EPYC).", "VASP, BEEF-vdW relaxation in a fixed cell for the elastic constants, 2 runs (2 atoms, 7×7×7 k-mesh, 2 steps): 27 s each on 16 vCPUs (AMD EPYC).", "Together these used 16 vCPU-minutes."]}}